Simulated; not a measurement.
{"formula": "CaS2", "space_group": "I4/mcm", "property": "effective masses", "method": {"name": "r²SCAN without spin–orbit coupling or phonons, as the bare bands' conductivity masses, averaged over each edge's carriers at 300 K", "program": "The DFT code and BoltzTraP2 26.3.1", "known_error": "In our tests against HSE06 with spin–orbit coupling, r²SCAN's mean masses were 8% off for the electrons of 12 semiconductors and 13% off for the holes of nine, which were mostly too light."}, "notes": ["A carrier's mass is the harmonic mean over directions.", "The distance to the next band is the least at one k-point, among the states within 0.1 eV of the edge.", "Coordinates of k are in the reciprocal axes of the conventional cell.", "The remaining notes are on the crystal's structure and ground state.", "The gap in r²SCAN is typically 20 to 30% too narrow, by our tests."], "caution": "The crystal's structure or ground state is in some doubt; see the notes after the results.", "structure": {"cell": {"a": 5.913, "c": 7.194}, "sites": [["Ca", "4a", 0, 0, 0.25], ["S", "8h", 0.1258, 0.6258, 0]], "relaxed_in": "r²SCAN", "starting_structure": "a calculated one from the Alexandria database"}, "values": {"electron_mass_mₑ": 0.62, "electron_masses_by_direction_mₑ": {"in the ab plane": 0.45, "along c": 2.4}, "electron_density_of_states_mass_mₑ": 2.6, "effective_density_of_conduction_states_at_300_K_per_cm3": 1.1e+20, "conduction_bottom_at": "near k = (0.27, 0.27, 0)", "distance_to_the_next_conduction_band_eV": 0.36, "hole_mass_mₑ": 0.48, "hole_masses_by_direction_mₑ": {"in the ab plane": 0.35, "along c": 1.9}, "hole_density_of_states_mass_mₑ": 0.6, "effective_density_of_valence_states_at_300_K_per_cm3": 1.2e+19, "valence_top_at": "zone-boundary point k = (0, 0, 1)", "distance_to_the_next_valence_band_eV": 1.25}, "ground_state": {"method": "r²SCAN", "program": "dft", "energy_above_hull_meV_per_atom": 66, "magnetic_order": "none"}, "notes_on_the_results": {"notes": ["The remaining notes are on the crystal's structure and ground state.", "Learned potentials relaxed some other structures of this formula and put them higher, and DFT didn't calculate them, so one may still be lower."]}, "run_times": {"this_property": ["r²SCAN single point with band energies, 7 runs (6 atoms, 4×4×4 k-mesh): from 5 s (bands at 1 k-point) to 13 s (bands at 320 k-points) on 4 vCPUs (AMD EPYC), summing to 66 s.", "BoltzTraP2, band interpolation and Boltzmann transport (6 atoms, 3 bands, 800 irreducible k-points): 29 s on 4 vCPUs (Intel Xeon).", "Together these used 6.3 vCPU-minutes."]}}